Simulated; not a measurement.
{"formula": "NiTiO3", "space_group": "R-3", "property": "surface energy and band edges", "of": {"face": "(0 0 0 1)", "termination": "Ni, with 3 O at 0.96 Å beneath it as cut"}, "method": {"name": "r²SCAN+U (U = 2.4 eV on Ni and 1.4 eV on Ti) on a slab, with HSE06 for the band edges that are marked so", "program": "dft", "known_error": "Magnets with a gap are untested, and on ten faces of other crystals ionisation energies were on average 0.8 eV too low in r²SCAN and 0.4 eV off in HSE06, and up to 1.7 and 1.1 too low. No slab in those tests had a U."}, "notes": ["The slab was started in the crystal's magnetic order, and no other was tried at the face.", "The band edges are the crystal's own, and leave out the face's states in the gap.", "The moments are sizes, for each element's outermost atoms, however deep those lie. Each is within a sphere whose radius is about 0.4 of its atom's shortest bond, so a change in that bond at the face changes the value by that alone.", "The cut breaks 27.3 Ni–O (2.11 Å) bonds per nm², for the two new faces together.", "With a U, the d or f electrons at a face may have several states, and no other was sought.", "The slab is bare and stoichiometric. A learned potential (PET-OMat) chose its cut and starting positions, from which r²SCAN+U relaxed it, with its middle held. A reconstruction may have been missed.", "The remaining notes are on the crystal's structure and ground state.", "In our tests on oxides of divalent Mn or Ni, the gap in r²SCAN with a U was mostly too narrow, by up to 1.8 eV.", "r²SCAN+U can choose the wrong magnetic order, or give one to a crystal that really has none."], "values": {"surface_energy_J_per_m2": 1.16, "ionisation_energy_eV": 5.71, "electron_affinity_eV": 2.44, "ionisation_energy_hse06_eV": 6.33, "electron_affinity_hse06_eV": 2.04, "gap_at_face_eV": 2.71, "empty_surface_states_below_conduction_bottom_eV": 0.56, "tensile_surface_stress_averaged_over_directions_N_per_m": -1.8, "outer_atoms_move_out_from_slab_middle_A": {"Ni": -0.51}, "moment_within_spheres_of_topmost_atoms_μB": {"Ni": 1.59}, "their_moment_within_spheres_in_the_crystal_μB": {"Ni": 1.69}}, "structure": {"cell": {"a": 5.042, "c": 13.797}, "sites": [["Ni", "6c", 0, 0, 0.1496], ["Ti", "6c", 0, 0, 0.356], ["O", "18f", 0.0157, 0.7015, 0.2533]], "relaxed_in": "r²SCAN+U (U = 2.4 eV on Ni and 1.4 eV on Ti)", "starting_structure": "a measured one from the Crystallography Open Database", "slab": {"atoms": 60, "thickness_A": 27.6, "surface_cell": {"a": 5.04, "b": 5.04, "gamma": 120.0}}}, "ground_state": {"method": "r²SCAN+U", "program": "dft", "energy_above_hull_meV_per_atom": 0, "magnetic_order": "antiferromagnetic"}, "run_times": {"this_property": ["The learned potential PET-OMat, first guess at the structure, which DFT may not use (20 atoms): 8 s on 4 vCPUs (Intel Xeon).", "The learned potential PET-OMat, screening and relaxations of candidate slabs, 4 runs: from 58 s (at most 96 atoms, 1 face) to 7.0 min (at most 200 atoms, 8 faces) on 16 vCPUs, summing to 12 min.", "r²SCAN+U relaxation in a fixed cell, 5 runs (spin-polarised, cell with vacuum): from 2.4 min (60 atoms, 16 k-points, 2 steps) to 12 min (100 atoms, 8 k-points, 4 steps) on 16 vCPUs, summing to 35 min.", "r²SCAN+U relaxation in a fixed cell (120 atoms, 8 k-points, spin-polarised, cell with vacuum, 5 steps): 34 min on 32 vCPUs (AMD EPYC).", "r²SCAN+U single point, 8 runs (spin-polarised): from 33 s (40 atoms, 16 k-points, cell with vacuum) to 5.3 min (100 atoms, 8 k-points, cell with vacuum) on 16 vCPUs (AMD EPYC), summing to 16 min.", "r²SCAN+U single point (120 atoms, 8 k-points, spin-polarised, cell with vacuum): 5.1 min on 32 vCPUs (AMD EPYC).", "r²SCAN+U single point, 3 runs (spin-polarised): from 57 s (20 atoms, 48 k-points) to 2.8 min (40 atoms, 9 k-points, cell with vacuum) on 4 vCPUs (Intel Xeon), summing to 5.0 min.", "r²SCAN+U single point with band energies, 2 runs (8 k-points, bands at 22 k-points, spin-polarised, cell with vacuum): 11 min (100 atoms) and 23 min (120 atoms) on 32 vCPUs (Intel Xeon).", "r²SCAN+U single point with band energies (20 atoms, 32 k-points, bands at 1 k-point, spin-polarised): 30 s on 4 vCPUs (Intel Xeon).", "r²SCAN+U single point with band energies (60 atoms, 16 k-points, bands at 14 k-points, spin-polarised, cell with vacuum): 71 s on 16 vCPUs (AMD EPYC).", "HSE06 single point with band energies (20 atoms, 32 k-points, bands at 3 k-points, spin-polarised): 2.6 min on 16 vCPUs (Intel Xeon).", "HSE06 single point (80 atoms, 3 k-points, spin-polarised, cell with vacuum): 17 min on 32 vCPUs (AMD EPYC).", "HSE06 single point, 2 runs (spin-polarised, cell with vacuum): 13 min (40 atoms, 9 k-points) and 37 min (60 atoms, 6 k-points) on 16 vCPUs (AMD EPYC).", "Together these used 79 vCPU-hours.", "These runs were for 3 cuts of its faces together."]}}